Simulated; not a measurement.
{"formula": "Ta2Cr3Al", "space_group": "R-3m", "property": "magnetic ground state among collinear orders", "method": {"name": "r²SCAN", "program": "dft", "known_error": "On metals of V to Ni other than oxides and halides in our tests, it told rightly whether a magnet has a net moment or is an antiferromagnet in 82 of 96, made strong magnets' net moments 14% too large on average, and gave moments to 13 of 22 that have no magnetic order. Its competing phases and elements may have used any of our builds. Put on one zero, their energies agreed within 0.13 meV per atom in nine of ten, but about one magnetic run in fifty ended in another state."}, "notes": ["The values leave out spin–orbit coupling.", "r²SCAN puts the magnetic metals Cr, Fe and Co too low in energy beside many of their compounds, so one that has been made can seem unstable, most of all where that element is among its competing phases."], "structure": {"cell": {"a": 4.814, "c": 12.539}, "sites": [["Ta", "6c", 0, 0, 0.3779], ["Cr", "9d", 0.5, 0, 0.5], ["Al", "3a", 0, 0, 0]], "relaxed_in": "r²SCAN", "starting_structure": "a calculated one from the Alexandria database"}, "values": {"magnetic_order": "none", "kind_of_order_is_decided_in_this_method": true, "net_moment_μB_per_formula_unit": 0.0}, "ground_state": {"method": "r²SCAN", "program": "dft", "energy_above_hull_meV_per_atom": 75}, "notes_on_the_results": {"notes": ["No lower state came from starting with parallel or opposed spins."]}}